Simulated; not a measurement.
{"material": "amorphous Si₀.₈Be₀.₂O₁.₈ on GaN", "family": "amorphous insulators on GaN and silicon carbide", "design": {"channel": "GaN", "host": "Si", "guest": "Be", "share": 0.2, "nitrogen": 0}, "what": "one periodic stack of amorphous Si₀.₈Be₀.₂O₁.₈ and GaN(0001), with two interfaces", "formula": "Be9Ga120H18N120O90Si36", "method": "Quenched from the melt with the learned potential PET-MAD, and partly relaxed in r²SCAN with the channel's inner planes held. The barriers use this stack's line-up, HSE06 edges for the channel, and dielectric-dependent PBE0 edges for the vibrating glass. The channel is two mirrored halves, whose backs are capped with hydrogen and face each other across a gap.", "check_against_measurements": {"summary": "Barriers for holes were compared with 18 photoemission values from three groups, mostly of simple oxides on GaN. A change of insulator within one group's values was 0.63 eV off, against 1.03 eV for predicting no change, but among the metal oxides alone it was hardly better than predicting no change. Barriers for electrons failed the same check (1.6 eV off, no better than no change), and oxynitrides, the interface's own dipole and the other properties are unchecked.", "properties": {"barrier for holes": {"bar": "missed, with an error in a change of 0.63 eV, where 0.5 was allowed and predicting no change gives 1.03", "least_change_taken_as_resolved": "0.65 eV"}}, "failed": {"barrier for electrons": "an error in a change of 1.63 eV, against a bar of 0.50 and 1.60 for predicting no change"}}, "known_limit": "Against 12 measured cases on GaN and SiC, ten of this method's conduction edges were within about 0.8 eV, as often high as low. MgO's was about 3 eV too low, and that of an oxide of Al and Ti 1.5 eV too high. So a change in the barrier for electrons between insulators was no better than predicting none.", "caveats": ["By our own rule, a cell is partly crystallised if its cations' strongest Bragg peak is over half a perfect crystal's. Glassy ones have 0.15 to 0.4 of it, and some lie between.", "The hybrid's gaps of these glasses can miss those of real films by about 2 eV either way. Silica's is 9.9 eV against a measured 8.9 (Afanas'ev and Stesmans, 2000), and MgO's barriers on GaN are 2.3 eV for holes and 0.1 for electrons, against a measured 1.2 and 2.8 (Supardan and colleagues, 2019)."], "against_photoemission": "This very pair wasn't compared. In the check's SiO₂ on GaN, the barrier for holes is within 0.1 eV of the median of 2 series of measurements (whose values span 1.2 eV). This design may miss by another amount.", "quench_ps": 13.8, "partly_crystallised": false, "strongest_bragg_peak_of_the_cations": 0.22, "barriers_ev": {"electrons": 4.823, "holes": 1.32}, "r2scan_gap_at_one_k_point_ev": 0.971, "largest_force_left_ev_angstrom": 0.095, "structure_from_learned_potential": {"lattice_angstrom": [[9.567, 5.524, 0.0], [-9.567, 5.524, 0.0], [0.0, 0.0, 48.313]], "sites_fractional": [["Ga", 0.0061, 0.5053, 0.5761], ["Ga", 0.168, 0.8314, 0.5788], ["Ga", 0.0032, 0.0073, 0.5806], ["Ga", 0.1742, 0.3356, 0.5833], ["Ga", 0.336, 0.6694, 0.5798], ["Ga", 0.3349, 0.1627, 0.5821], ["Ga", 0.4991, 0.5058, 0.579], ["Ga", 0.6737, 0.8394, 0.5829], ["Ga", 0.4997, 0.9972, 0.5795], ["Ga", 0.6768, 0.3365, 0.5809], ["Ga", 0.8277, 0.6628, 0.579], ["Ga", 0.8348, 0.166, 0.5824], ["N", 0.1736, 0.6708, 0.5651], ["N", 0.3336, 0.9986, 0.5659], ["N", 0.1737, 0.1709, 0.568], ["N", 0.3331, 0.5007, 0.5661], ["N", 0.5062, 0.8337, 0.5677], ["N", 0.5054, 0.3358, 0.5702], ["N", 0.6674, 0.6716, 0.5671], ["N", 0.8349, 0.0041, 0.5667], ["N", 0.6692, 0.1675, 0.5684], ["N", 0.8337, 0.5005, 0.5651], ["N", 0.9983, 0.8334, 0.5691], ["N", 0.003, 0.3325, 0.5694], ["Ga", 0.1687, 0.6681, 0.5256], ["Ga", 0.3335, 0.0002, 0.5265], ["Ga", 0.1681, 0.1678, 0.5276], ["Ga", 0.3324, 0.4997, 0.5266], ["Ga", 0.5013, 0.8331, 0.5273], ["Ga", 0.5005, 0.3331, 0.5279], ["Ga", 0.6666, 0.6683, 0.5269], ["Ga", 0.8328, 0.0002, 0.5271], ["Ga", 0.6675, 0.1667, 0.5274], ["Ga", 0.8324, 0.4998, 0.5257], ["Ga", 0.9999, 0.8338, 0.5273], ["Ga", 0.0006, 0.3315, 0.5276], ["N", 0.0, 0.5, 0.5137], ["N", 0.1667, 0.8333, 0.5137], ["N", 0.0, 0.0, 0.5137], ["N", 0.1667, 0.3333, 0.5137], ["N", 0.3333, 0.6667, 0.5137], ["N", 0.3333, 0.1667, 0.5137], ["N", 0.5, 0.5, 0.5137], ["N", 0.6667, 0.8333, 0.5137], ["N", 0.5, 0.0, 0.5137], ["N", 0.6667, 0.3333, 0.5137], ["N", 0.8333, 0.6667, 0.5137], ["N", 0.8333, 0.1667, 0.5137], ["Ga", 0.0, 0.5, 0.4732], ["Ga", 0.1667, 0.8333, 0.4732], ["Ga", 0.0, 0.0, 0.4732], ["Ga", 0.1667, 0.3333, 0.4732], ["Ga", 0.3333, 0.6667, 0.4732], ["Ga", 0.3333, 0.1667, 0.4732], ["Ga", 0.5, 0.5, 0.4732], ["Ga", 0.6667, 0.8333, 0.4732], ["Ga", 0.5, 0.0, 0.4732], ["Ga", 0.6667, 0.3333, 0.4732], ["Ga", 0.8333, 0.6667, 0.4732], ["Ga", 0.8333, 0.1667, 0.4732], ["N", 0.1667, 0.6667, 0.46], ["N", 0.3333, 1.0, 0.46], ["N", 0.1667, 0.1667, 0.46], ["N", 0.3333, 0.5, 0.46], ["N", 0.5, 0.8333, 0.46], ["N", 0.5, 0.3333, 0.46], ["N", 0.6667, 0.6667, 0.46], ["N", 0.8333, 1.0, 0.46], ["N", 0.6667, 0.1667, 0.46], ["N", 0.8333, 0.5, 0.46], ["N", 0.0, 0.8333, 0.46], ["N", 1.0, 0.3333, 0.46], ["Ga", 0.1667, 0.6667, 0.4195], ["Ga", 0.3333, 1.0, 0.4195], ["Ga", 0.1667, 0.1667, 0.4195], ["Ga", 0.3333, 0.5, 0.4195], ["Ga", 0.5, 0.8333, 0.4195], ["Ga", 0.5, 0.3333, 0.4195], ["Ga", 0.6667, 0.6667, 0.4195], ["Ga", 0.8333, 1.0, 0.4195], ["Ga", 0.6667, 0.1667, 0.4195], ["Ga", 0.8333, 0.5, 0.4195], ["Ga", 0.0, 0.8333, 0.4195], ["Ga", 1.0, 0.3333, 0.4195], ["N", 0.0, 0.5, 0.4062], ["N", 0.1667, 0.8333, 0.4062], ["N", 0.0, 0.0, 0.4062], ["N", 0.1667, 0.3333, 0.4062], ["N", 0.3333, 0.6667, 0.4062], ["N", 0.3333, 0.1667, 0.4062], ["N", 0.5, 0.5, 0.4062], ["N", 0.6667, 0.8333, 0.4062], ["N", 0.5, 0.0, 0.4062], ["N", 0.6667, 0.3333, 0.4062], ["N", 0.8333, 0.6667, 0.4062], ["N", 0.8333, 0.1667, 0.4062], ["Ga", 0.0, 0.5, 0.3657], ["Ga", 0.1667, 0.8333, 0.3657], ["Ga", 0.0, 0.0, 0.3657], ["Ga", 0.1667, 0.3333, 0.3657], ["Ga", 0.3333, 0.6667, 0.3657], ["Ga", 0.3333, 0.1667, 0.3657], ["Ga", 0.5, 0.5, 0.3657], ["Ga", 0.6667, 0.8333, 0.3657], ["Ga", 0.5, 0.0, 0.3657], ["Ga", 0.6667, 0.3333, 0.3657], ["Ga", 0.8333, 0.6667, 0.3657], ["Ga", 0.8333, 0.1667, 0.3657], ["N", 0.1667, 0.6667, 0.3525], ["N", 0.3333, 1.0, 0.3525], ["N", 0.1667, 0.1667, 0.3525], ["N", 0.3333, 0.5, 0.3525], ["N", 0.5, 0.8333, 0.3525], ["N", 0.5, 0.3333, 0.3525], ["N", 0.6667, 0.6667, 0.3525], ["N", 0.8333, 1.0, 0.3525], ["N", 0.6667, 0.1667, 0.3525], ["N", 0.8333, 0.5, 0.3525], ["N", 0.0, 0.8333, 0.3525], ["N", 1.0, 0.3333, 0.3525], ["H", 0.3333, 1.0, 0.3314], ["H", 0.1667, 0.1667, 0.3314], ["H", 0.3333, 0.5, 0.3314], ["H", 0.5, 0.8333, 0.3314], ["H", 0.6667, 0.6667, 0.3314], ["H", 0.6667, 0.1667, 0.3314], ["H", 0.8333, 0.5, 0.3314], ["H", 0.0, 0.8333, 0.3314], ["H", 1.0, 0.3333, 0.3314], ["Ga", 0.9898, 0.4944, 0.9993], ["Ga", 0.1576, 0.8279, 0.0011], ["Ga", 0.9998, 0.9949, 0.9996], ["Ga", 0.1649, 0.3361, 0.0016], ["Ga", 0.3259, 0.6618, 0.0015], ["Ga", 0.3276, 0.1645, 0.0066], ["Ga", 0.5082, 0.5064, 0.0021], ["Ga", 0.663, 0.8336, 0.9995], ["Ga", 0.497, 0.9928, 0.9977], ["Ga", 0.6599, 0.3312, 0.0003], ["Ga", 0.8288, 0.6643, 0.0006], ["Ga", 0.8322, 0.1688, 0.9994], ["N", 0.1587, 0.662, 0.0133], ["N", 0.3313, 0.9968, 0.0113], ["N", 0.1625, 0.1669, 0.0135], ["N", 0.3376, 0.5022, 0.0136], ["N", 0.493, 0.8299, 0.0132], ["N", 0.4946, 0.3306, 0.0141], ["N", 0.6703, 0.676, 0.0151], ["N", 0.8337, 0.001, 0.0115], ["N", 0.6574, 0.1595, 0.0126], ["N", 0.8248, 0.4958, 0.014], ["N", 0.9987, 0.8322, 0.0154], ["N", 0.9974, 0.3327, 0.0141], ["Ga", 0.1647, 0.6652, 0.0538], ["Ga", 0.3338, 0.9979, 0.054], ["Ga", 0.1641, 0.1664, 0.0545], ["Ga", 0.3344, 0.5007, 0.0542], ["Ga", 0.4998, 0.8331, 0.0537], ["Ga", 0.5014, 0.3344, 0.0548], ["Ga", 0.6685, 0.6691, 0.0545], ["Ga", 0.8334, 0.0002, 0.0529], ["Ga", 0.6655, 0.1654, 0.0532], ["Ga", 0.8329, 0.5, 0.0538], ["Ga", 0.9995, 0.833, 0.0545], ["Ga", 0.9988, 0.3334, 0.0539], ["N", 0.0, 0.5, 0.067], ["N", 0.1667, 0.8333, 0.067], ["N", 0.0, 0.0, 0.067], ["N", 0.1667, 0.3333, 0.067], ["N", 0.3333, 0.6667, 0.067], ["N", 0.3333, 0.1667, 0.067], ["N", 0.5, 0.5, 0.067], ["N", 0.6667, 0.8333, 0.067], ["N", 0.5, 0.0, 0.067], ["N", 0.6667, 0.3333, 0.067], ["N", 0.8333, 0.6667, 0.067], ["N", 0.8333, 0.1667, 0.067], ["Ga", 0.0, 0.5, 0.1075], ["Ga", 0.1667, 0.8333, 0.1075], ["Ga", 0.0, 0.0, 0.1075], ["Ga", 0.1667, 0.3333, 0.1075], ["Ga", 0.3333, 0.6667, 0.1075], ["Ga", 0.3333, 0.1667, 0.1075], ["Ga", 0.5, 0.5, 0.1075], ["Ga", 0.6667, 0.8333, 0.1075], ["Ga", 0.5, 0.0, 0.1075], ["Ga", 0.6667, 0.3333, 0.1075], ["Ga", 0.8333, 0.6667, 0.1075], ["Ga", 0.8333, 0.1667, 0.1075], ["N", 0.1667, 0.6667, 0.1208], ["N", 0.3333, 1.0, 0.1208], ["N", 0.1667, 0.1667, 0.1208], ["N", 0.3333, 0.5, 0.1208], ["N", 0.5, 0.8333, 0.1208], ["N", 0.5, 0.3333, 0.1208], ["N", 0.6667, 0.6667, 0.1208], ["N", 0.8333, 1.0, 0.1208], ["N", 0.6667, 0.1667, 0.1208], ["N", 0.8333, 0.5, 0.1208], ["N", 0.0, 0.8333, 0.1208], ["N", 1.0, 0.3333, 0.1208], ["Ga", 0.1667, 0.6667, 0.1613], ["Ga", 0.3333, 1.0, 0.1613], ["Ga", 0.1667, 0.1667, 0.1613], ["Ga", 0.3333, 0.5, 0.1613], ["Ga", 0.5, 0.8333, 0.1613], ["Ga", 0.5, 0.3333, 0.1613], ["Ga", 0.6667, 0.6667, 0.1613], ["Ga", 0.8333, 1.0, 0.1613], ["Ga", 0.6667, 0.1667, 0.1613], ["Ga", 0.8333, 0.5, 0.1613], ["Ga", 0.0, 0.8333, 0.1613], ["Ga", 1.0, 0.3333, 0.1613], ["N", 0.0, 0.5, 0.1745], ["N", 0.1667, 0.8333, 0.1745], ["N", 0.0, 0.0, 0.1745], ["N", 0.1667, 0.3333, 0.1745], ["N", 0.3333, 0.6667, 0.1745], ["N", 0.3333, 0.1667, 0.1745], ["N", 0.5, 0.5, 0.1745], ["N", 0.6667, 0.8333, 0.1745], ["N", 0.5, 0.0, 0.1745], ["N", 0.6667, 0.3333, 0.1745], ["N", 0.8333, 0.6667, 0.1745], ["N", 0.8333, 0.1667, 0.1745], ["Ga", 0.0, 0.5, 0.215], ["Ga", 0.1667, 0.8333, 0.215], ["Ga", 0.0, 0.0, 0.215], ["Ga", 0.1667, 0.3333, 0.215], ["Ga", 0.3333, 0.6667, 0.215], ["Ga", 0.3333, 0.1667, 0.215], ["Ga", 0.5, 0.5, 0.215], ["Ga", 0.6667, 0.8333, 0.215], ["Ga", 0.5, 0.0, 0.215], ["Ga", 0.6667, 0.3333, 0.215], ["Ga", 0.8333, 0.6667, 0.215], ["Ga", 0.8333, 0.1667, 0.215], ["N", 0.1667, 0.6667, 0.2283], ["N", 0.3333, 1.0, 0.2283], ["N", 0.1667, 0.1667, 0.2283], ["N", 0.3333, 0.5, 0.2283], ["N", 0.5, 0.8333, 0.2283], ["N", 0.5, 0.3333, 0.2283], ["N", 0.6667, 0.6667, 0.2283], ["N", 0.8333, 1.0, 0.2283], ["N", 0.6667, 0.1667, 0.2283], ["N", 0.8333, 0.5, 0.2283], ["N", 0.0, 0.8333, 0.2283], ["N", 1.0, 0.3333, 0.2283], ["H", 0.3333, 1.0, 0.2494], ["H", 0.1667, 0.1667, 0.2494], ["H", 0.3333, 0.5, 0.2494], ["H", 0.5, 0.8333, 0.2494], ["H", 0.6667, 0.6667, 0.2494], ["H", 0.6667, 0.1667, 0.2494], ["H", 0.8333, 0.5, 0.2494], ["H", 0.0, 0.8333, 0.2494], ["H", 1.0, 0.3333, 0.2494], ["O", 0.0552, 0.5395, 0.8004], ["O", 0.7152, 0.2836, 0.7352], ["O", 0.5621, 0.8221, 0.867], ["O", 0.7685, 0.3423, 0.9195], ["Si", 0.1164, 0.3097, 0.9029], ["Be", 0.4196, 0.0441, 0.8313], ["Si", 0.5747, 0.5577, 0.94], ["O", 0.965, 0.6072, 0.8487], ["Si", 0.7687, 0.4285, 0.7191], ["Si", 0.3375, 0.5794, 0.6948], ["Si", 0.8156, 0.5895, 0.8529], ["O", 0.9538, 0.6172, 0.6538], ["Si", 0.85, 0.0129, 0.632], ["Si", 0.0773, 0.5342, 0.7209], ["Si", 0.8152, 0.6931, 0.7435], ["O", 0.63, 0.8277, 0.9622], ["O", 0.7888, 0.03, 0.7813], ["Si", 0.9341, 0.2358, 0.8528], ["O", 0.8044, 0.3125, 0.7865], ["O", 0.0613, 0.3074, 0.7887], ["Si", 0.4176, 0.2439, 0.7966], ["O", 0.7678, 0.3547, 0.6183], ["O", 0.1727, 0.9802, 0.7596], ["Si", 0.8585, 0.5208, 0.6288], ["Si", 0.5722, 0.293, 0.6704], ["Si", 0.552, 0.3097, 0.85], ["O", 0.4576, 0.7628, 0.9168], ["O", 0.0341, 0.0621, 0.7914], ["O", 0.4591, 0.5469, 0.8888], ["O", 0.5421, 0.2791, 0.7745], ["Si", 0.0985, 0.9312, 0.7304], ["O", 0.7932, 0.8602, 0.8167], ["O", 0.9151, 0.1125, 0.8325], ["Si", 0.2597, 0.5038, 0.9461], ["O", 0.1674, 0.8234, 0.9601], ["O", 0.2248, 0.9569, 0.7094], ["Si", 0.8158, 0.3272, 0.9503], ["O", 0.1721, 0.4657, 0.9175], ["O", 0.671, 0.4067, 0.6932], ["O", 0.183, 0.3673, 0.9651], ["Si", 0.3438, 0.5263, 0.6302], ["Be", 0.726, 0.2121, 0.6361], ["O", 0.5627, 0.6328, 0.7944], ["O", 0.8188, 0.6995, 0.8759], ["Si", 0.4299, 0.8058, 0.8464], ["Be", 0.0833, 0.692, 0.6333], ["O", 0.2575, 0.2969, 0.9073], ["Si", 0.729, 0.7066, 0.8031], ["O", 0.0078, 0.9925, 0.7138], ["O", 0.453, 0.9199, 0.9576], ["O", 0.6974, 0.4331, 0.8624], ["O", 0.5702, 0.3916, 0.6462], ["O", 0.661, 0.3149, 0.9624], ["Be", 0.2917, 0.7953, 0.9542], ["O", 0.6407, 0.2005, 0.6607], ["O", 0.7497, 0.6111, 0.8247], ["O", 0.5494, 0.8092, 0.7615], ["O", 0.9712, 0.7688, 0.7319], ["O", 0.1224, 0.6287, 0.7483], ["Si", 0.337, 0.9783, 0.6284], ["Si", 0.6069, 0.7967, 0.7272], ["Be", 0.2438, 0.9486, 0.7834], ["O", 0.9939, 0.0542, 0.6161], ["Si", 0.4503, 0.6907, 0.886], ["O", 0.0044, 0.5736, 0.6105], ["O", 0.4762, 0.9838, 0.6168], ["O", 0.3225, 0.6491, 0.6173], ["O", 0.8377, 0.9284, 0.8979], ["O", 0.9828, 0.8198, 0.9187], ["O", 0.0873, 0.2327, 0.6917], ["O", 0.1478, 0.2213, 0.7452], ["O", 0.4969, 0.5468, 0.6175], ["O", 0.2947, 0.275, 0.7883], ["Si", 0.4648, 0.7003, 0.7892], ["O", 0.9515, 0.4636, 0.9626], ["O", 0.6994, 0.6858, 0.9237], ["Si", 0.1338, 0.2217, 0.779], ["O", 0.3074, 0.447, 0.714], ["O", 0.9298, 0.5052, 0.7091], ["O", 0.4225, 0.5434, 0.9433], ["O", 0.1897, 0.8319, 0.6181], ["O", 0.4809, 0.7949, 0.8154], ["Be", 0.6093, 0.5179, 0.6304], ["O", 0.4371, 0.2924, 0.874], ["Si", 0.2804, 0.0455, 0.6812], ["O", 0.3056, 0.6111, 0.7801], ["Si", 0.0283, 0.0701, 0.684], ["O", 0.4181, 0.1977, 0.6844], ["O", 0.3217, 0.6615, 0.865], ["O", 0.0823, 0.308, 0.8705], ["Si", 0.8352, 0.7836, 0.9035], ["O", 0.5864, 0.0738, 0.7674], ["O", 0.2041, 0.6035, 0.6978], ["Be", 0.9585, 0.3609, 0.7966], ["O", 0.7489, 0.5284, 0.7409], ["O", 0.2748, 0.6465, 0.9621], ["O", 0.3234, 0.9552, 0.6613], ["O", 0.7066, 0.7323, 0.728], ["O", 0.9768, 0.1835, 0.9175], ["O", 0.3478, 0.0753, 0.805], ["Si", 0.8864, 0.0188, 0.8055], ["O", 0.5453, 0.1658, 0.845], ["Si", 0.8259, 0.0675, 0.9031], ["Si", 0.1494, 0.3169, 0.7204], ["O", 0.0507, 0.9786, 0.9644], ["O", 0.7641, 0.5883, 0.6161], ["O", 0.8134, 0.1903, 0.9628], ["O", 0.4775, 0.7172, 0.7069], ["Si", 0.6641, 0.9903, 0.7606], ["O", 0.3639, 0.5502, 0.6633], ["O", 0.1499, 0.0559, 0.668], ["O", 0.9354, 0.3564, 0.8345], ["O", 0.2216, 0.3746, 0.6199], ["O", 0.8863, 0.0152, 0.665], ["Si", 0.6696, 0.2489, 0.7677], ["O", 0.7206, 0.8681, 0.6202], ["O", 0.4937, 0.3482, 0.8226], ["O", 0.6086, 0.5264, 0.9704], ["O", 0.8931, 0.6973, 0.9656], ["O", 0.6906, 0.9671, 0.728], ["O", 0.054, 0.3826, 0.7292], ["Si", 0.4158, 0.3851, 0.8958], ["O", 0.684, 0.0133, 0.9218], ["O", 0.809, 0.1389, 0.623], ["O", 0.8192, 0.7324, 0.7755], ["O", 0.2355, 0.809, 0.7889], ["O", 0.8147, 0.1489, 0.8764], ["O", 0.3695, 0.9064, 0.8456], ["Be", 0.9981, 0.5176, 0.8307], ["Si", 0.5648, 0.883, 0.9389], ["Si", 0.0199, 0.8306, 0.9511], ["O", 0.5374, 0.4105, 0.9216], ["Si", 0.1769, 0.6515, 0.7801], ["Be", 0.6431, 0.3504, 0.93], ["O", 0.3265, 0.112, 0.6182]]}, "structure_after_r2scan": {"lattice_angstrom": [[9.567, 5.524, 0.0], [-9.567, 5.524, 0.0], [0.0, 0.0, 48.313]], "sites_fractional": [["Ga", 0.0054, 0.5046, 0.5767], ["Ga", 0.1669, 0.8303, 0.5791], ["Ga", 0.0024, 0.006, 0.5807], ["Ga", 0.1732, 0.3349, 0.5833], ["Ga", 0.3359, 0.6682, 0.58], ["Ga", 0.3341, 0.1615, 0.5821], ["Ga", 0.498, 0.5042, 0.5793], ["Ga", 0.6733, 0.8382, 0.5831], ["Ga", 0.498, 0.9956, 0.5797], ["Ga", 0.6765, 0.335, 0.5811], ["Ga", 0.8261, 0.661, 0.5791], ["Ga", 0.8339, 0.1642, 0.5826], ["N", 0.1729, 0.6698, 0.5654], ["N", 0.3321, 0.9971, 0.5659], ["N", 0.1729, 0.1702, 0.568], ["N", 0.3327, 0.4996, 0.5661], ["N", 0.5059, 0.8329, 0.5678], ["N", 0.505, 0.3348, 0.5702], ["N", 0.6661, 0.6702, 0.5673], ["N", 0.8343, 0.0029, 0.5667], ["N", 0.6683, 0.1657, 0.5684], ["N", 0.8334, 0.4994, 0.5652], ["N", 0.9971, 0.8318, 0.5691], ["N", 0.002, 0.3318, 0.5695], ["Ga", 0.1687, 0.668, 0.526], ["Ga", 0.3333, 1.0, 0.5265], ["Ga", 0.1681, 0.1679, 0.5278], ["Ga", 0.3325, 0.4996, 0.5267], ["Ga", 0.5014, 0.833, 0.5275], ["Ga", 0.5005, 0.333, 0.5281], ["Ga", 0.6664, 0.6682, 0.527], ["Ga", 0.8327, 0.0001, 0.5272], ["Ga", 0.6673, 0.1665, 0.5275], ["Ga", 0.8325, 0.4997, 0.5259], ["Ga", 0.9997, 0.8337, 0.5275], ["Ga", 0.0005, 0.3315, 0.5279], ["N", 0.0, 0.5, 0.5137], ["N", 0.1667, 0.8333, 0.5137], ["N", 0.0, 0.0, 0.5137], ["N", 0.1667, 0.3333, 0.5137], ["N", 0.3333, 0.6667, 0.5137], ["N", 0.3333, 0.1667, 0.5137], ["N", 0.5, 0.5, 0.5137], ["N", 0.6667, 0.8333, 0.5137], ["N", 0.5, 0.0, 0.5137], ["N", 0.6667, 0.3333, 0.5137], ["N", 0.8333, 0.6667, 0.5137], ["N", 0.8333, 0.1667, 0.5137], ["Ga", 0.0, 0.5, 0.4732], ["Ga", 0.1667, 0.8333, 0.4732], ["Ga", 0.0, 0.0, 0.4732], ["Ga", 0.1667, 0.3333, 0.4732], ["Ga", 0.3333, 0.6667, 0.4732], ["Ga", 0.3333, 0.1667, 0.4732], ["Ga", 0.5, 0.5, 0.4732], ["Ga", 0.6667, 0.8333, 0.4732], ["Ga", 0.5, 0.0, 0.4732], ["Ga", 0.6667, 0.3333, 0.4732], ["Ga", 0.8333, 0.6667, 0.4732], ["Ga", 0.8333, 0.1667, 0.4732], ["N", 0.1667, 0.6667, 0.46], ["N", 0.3333, 1.0, 0.46], ["N", 0.1667, 0.1667, 0.46], ["N", 0.3333, 0.5, 0.46], ["N", 0.5, 0.8333, 0.46], ["N", 0.5, 0.3333, 0.46], ["N", 0.6667, 0.6667, 0.46], ["N", 0.8333, 1.0, 0.46], ["N", 0.6667, 0.1667, 0.46], ["N", 0.8333, 0.5, 0.46], ["N", 0.0, 0.8333, 0.46], ["N", 1.0, 0.3333, 0.46], ["Ga", 0.1667, 0.6667, 0.4195], ["Ga", 0.3333, 1.0, 0.4195], ["Ga", 0.1667, 0.1667, 0.4195], ["Ga", 0.3333, 0.5, 0.4195], ["Ga", 0.5, 0.8333, 0.4195], ["Ga", 0.5, 0.3333, 0.4195], ["Ga", 0.6667, 0.6667, 0.4195], ["Ga", 0.8333, 1.0, 0.4195], ["Ga", 0.6667, 0.1667, 0.4195], ["Ga", 0.8333, 0.5, 0.4195], ["Ga", 0.0, 0.8333, 0.4195], ["Ga", 1.0, 0.3333, 0.4195], ["N", 0.0, 0.5, 0.4062], ["N", 0.1667, 0.8333, 0.4062], ["N", 0.0, 0.0, 0.4062], ["N", 0.1667, 0.3333, 0.4062], ["N", 0.3333, 0.6667, 0.4062], ["N", 0.3333, 0.1667, 0.4062], ["N", 0.5, 0.5, 0.4062], ["N", 0.6667, 0.8333, 0.4062], ["N", 0.5, 0.0, 0.4062], ["N", 0.6667, 0.3333, 0.4062], ["N", 0.8333, 0.6667, 0.4062], ["N", 0.8333, 0.1667, 0.4062], ["Ga", 0.0, 0.5, 0.3657], ["Ga", 0.1667, 0.8333, 0.3657], ["Ga", 0.0, 0.0, 0.3657], ["Ga", 0.1667, 0.3333, 0.3657], ["Ga", 0.3333, 0.6667, 0.3657], ["Ga", 0.3333, 0.1667, 0.3657], ["Ga", 0.5, 0.5, 0.3657], ["Ga", 0.6667, 0.8333, 0.3657], ["Ga", 0.5, 0.0, 0.3657], ["Ga", 0.6667, 0.3333, 0.3657], ["Ga", 0.8333, 0.6667, 0.3657], ["Ga", 0.8333, 0.1667, 0.3657], ["N", 0.1667, 0.6667, 0.3525], ["N", 0.3333, 1.0, 0.3525], ["N", 0.1667, 0.1667, 0.3525], ["N", 0.3333, 0.5, 0.3525], ["N", 0.5, 0.8333, 0.3525], ["N", 0.5, 0.3333, 0.3525], ["N", 0.6667, 0.6667, 0.3525], ["N", 0.8333, 1.0, 0.3525], ["N", 0.6667, 0.1667, 0.3525], ["N", 0.8333, 0.5, 0.3525], ["N", 0.0, 0.8333, 0.3525], ["N", 1.0, 0.3333, 0.3525], ["H", 0.3333, 1.0, 0.3314], ["H", 0.1667, 0.1667, 0.3314], ["H", 0.3333, 0.5, 0.3314], ["H", 0.5, 0.8333, 0.3314], ["H", 0.6667, 0.6667, 0.3314], ["H", 0.6667, 0.1667, 0.3314], ["H", 0.8333, 0.5, 0.3314], ["H", 0.0, 0.8333, 0.3314], ["H", 1.0, 0.3333, 0.3314], ["Ga", 0.9905, 0.4951, 0.999], ["Ga", 0.1581, 0.8281, 0.0005], ["Ga", 0.0005, 0.9952, 0.9992], ["Ga", 0.1657, 0.3368, 0.0012], ["Ga", 0.3268, 0.6624, 0.001], ["Ga", 0.3283, 0.1648, 0.006], ["Ga", 0.5099, 0.5077, 0.0014], ["Ga", 0.6634, 0.8343, 0.9992], ["Ga", 0.4982, 0.9938, 0.9974], ["Ga", 0.6609, 0.3317, 1.0], ["Ga", 0.828, 0.664, 0.9997], ["Ga", 0.8333, 0.1695, 0.9992], ["N", 0.1598, 0.6626, 0.0131], ["N", 0.3321, 0.9972, 0.0113], ["N", 0.1632, 0.1673, 0.0134], ["N", 0.3392, 0.5033, 0.0134], ["N", 0.4936, 0.8307, 0.0131], ["N", 0.4954, 0.3315, 0.0137], ["N", 0.6711, 0.677, 0.0149], ["N", 0.8344, 0.0016, 0.0114], ["N", 0.6587, 0.1606, 0.0126], ["N", 0.8255, 0.4966, 0.0138], ["N", 0.9996, 0.8325, 0.0151], ["N", 0.9986, 0.3337, 0.0141], ["Ga", 0.1646, 0.6653, 0.0536], ["Ga", 0.3338, 0.9978, 0.0538], ["Ga", 0.1641, 0.1664, 0.0543], ["Ga", 0.3347, 0.5009, 0.0539], ["Ga", 0.4998, 0.8332, 0.0535], ["Ga", 0.5014, 0.3346, 0.0545], ["Ga", 0.6688, 0.6694, 0.0542], ["Ga", 0.8335, 0.0002, 0.0527], ["Ga", 0.6655, 0.1654, 0.053], ["Ga", 0.8329, 0.5004, 0.0535], ["Ga", 0.9994, 0.8328, 0.0542], ["Ga", 0.999, 0.3335, 0.0537], ["N", 0.0, 0.5, 0.067], ["N", 0.1667, 0.8333, 0.067], ["N", 0.0, 0.0, 0.067], ["N", 0.1667, 0.3333, 0.067], ["N", 0.3333, 0.6667, 0.067], ["N", 0.3333, 0.1667, 0.067], ["N", 0.5, 0.5, 0.067], ["N", 0.6667, 0.8333, 0.067], ["N", 0.5, 0.0, 0.067], ["N", 0.6667, 0.3333, 0.067], ["N", 0.8333, 0.6667, 0.067], ["N", 0.8333, 0.1667, 0.067], ["Ga", 0.0, 0.5, 0.1075], ["Ga", 0.1667, 0.8333, 0.1075], ["Ga", 0.0, 0.0, 0.1075], ["Ga", 0.1667, 0.3333, 0.1075], ["Ga", 0.3333, 0.6667, 0.1075], ["Ga", 0.3333, 0.1667, 0.1075], ["Ga", 0.5, 0.5, 0.1075], ["Ga", 0.6667, 0.8333, 0.1075], ["Ga", 0.5, 0.0, 0.1075], ["Ga", 0.6667, 0.3333, 0.1075], ["Ga", 0.8333, 0.6667, 0.1075], ["Ga", 0.8333, 0.1667, 0.1075], ["N", 0.1667, 0.6667, 0.1208], ["N", 0.3333, 1.0, 0.1208], ["N", 0.1667, 0.1667, 0.1208], ["N", 0.3333, 0.5, 0.1208], ["N", 0.5, 0.8333, 0.1208], ["N", 0.5, 0.3333, 0.1208], ["N", 0.6667, 0.6667, 0.1208], ["N", 0.8333, 1.0, 0.1208], ["N", 0.6667, 0.1667, 0.1208], ["N", 0.8333, 0.5, 0.1208], ["N", 0.0, 0.8333, 0.1208], ["N", 1.0, 0.3333, 0.1208], ["Ga", 0.1667, 0.6667, 0.1613], ["Ga", 0.3333, 1.0, 0.1613], ["Ga", 0.1667, 0.1667, 0.1613], ["Ga", 0.3333, 0.5, 0.1613], ["Ga", 0.5, 0.8333, 0.1613], ["Ga", 0.5, 0.3333, 0.1613], ["Ga", 0.6667, 0.6667, 0.1613], ["Ga", 0.8333, 1.0, 0.1613], ["Ga", 0.6667, 0.1667, 0.1613], ["Ga", 0.8333, 0.5, 0.1613], ["Ga", 0.0, 0.8333, 0.1613], ["Ga", 1.0, 0.3333, 0.1613], ["N", 0.0, 0.5, 0.1745], ["N", 0.1667, 0.8333, 0.1745], ["N", 0.0, 0.0, 0.1745], ["N", 0.1667, 0.3333, 0.1745], ["N", 0.3333, 0.6667, 0.1745], ["N", 0.3333, 0.1667, 0.1745], ["N", 0.5, 0.5, 0.1745], ["N", 0.6667, 0.8333, 0.1745], ["N", 0.5, 0.0, 0.1745], ["N", 0.6667, 0.3333, 0.1745], ["N", 0.8333, 0.6667, 0.1745], ["N", 0.8333, 0.1667, 0.1745], ["Ga", 0.0, 0.5, 0.215], ["Ga", 0.1667, 0.8333, 0.215], ["Ga", 0.0, 0.0, 0.215], ["Ga", 0.1667, 0.3333, 0.215], ["Ga", 0.3333, 0.6667, 0.215], ["Ga", 0.3333, 0.1667, 0.215], ["Ga", 0.5, 0.5, 0.215], ["Ga", 0.6667, 0.8333, 0.215], ["Ga", 0.5, 0.0, 0.215], ["Ga", 0.6667, 0.3333, 0.215], ["Ga", 0.8333, 0.6667, 0.215], ["Ga", 0.8333, 0.1667, 0.215], ["N", 0.1667, 0.6667, 0.2283], ["N", 0.3333, 1.0, 0.2283], ["N", 0.1667, 0.1667, 0.2283], ["N", 0.3333, 0.5, 0.2283], ["N", 0.5, 0.8333, 0.2283], ["N", 0.5, 0.3333, 0.2283], ["N", 0.6667, 0.6667, 0.2283], ["N", 0.8333, 1.0, 0.2283], ["N", 0.6667, 0.1667, 0.2283], ["N", 0.8333, 0.5, 0.2283], ["N", 0.0, 0.8333, 0.2283], ["N", 1.0, 0.3333, 0.2283], ["H", 0.3333, 1.0, 0.2494], ["H", 0.1667, 0.1667, 0.2494], ["H", 0.3333, 0.5, 0.2494], ["H", 0.5, 0.8333, 0.2494], ["H", 0.6667, 0.6667, 0.2494], ["H", 0.6667, 0.1667, 0.2494], ["H", 0.8333, 0.5, 0.2494], ["H", 0.0, 0.8333, 0.2494], ["H", 1.0, 0.3333, 0.2494], ["O", 0.0598, 0.5405, 0.8008], ["O", 0.7171, 0.2823, 0.7358], ["O", 0.5675, 0.8224, 0.8674], ["O", 0.7706, 0.3413, 0.9192], ["Si", 0.12, 0.3099, 0.903], ["Be", 0.4257, 0.047, 0.8318], ["Si", 0.579, 0.5602, 0.9397], ["O", 0.9703, 0.6091, 0.8492], ["Si", 0.77, 0.4271, 0.7196], ["Si", 0.3364, 0.577, 0.6955], ["Si", 0.821, 0.5919, 0.8528], ["O", 0.9468, 0.616, 0.6542], ["Si", 0.8502, 0.0102, 0.6325], ["Si", 0.0785, 0.5342, 0.7219], ["Si", 0.8145, 0.692, 0.7432], ["O", 0.6328, 0.8285, 0.962], ["O", 0.7955, 0.0288, 0.781], ["Si", 0.9371, 0.2366, 0.8529], ["O", 0.8113, 0.3124, 0.7865], ["O", 0.0676, 0.3091, 0.7894], ["Si", 0.4223, 0.2447, 0.7972], ["O", 0.767, 0.3511, 0.6183], ["O", 0.1734, 0.9765, 0.7602], ["Si", 0.8542, 0.5172, 0.6292], ["Si", 0.5727, 0.2889, 0.6709], ["Si", 0.5573, 0.3121, 0.8503], ["O", 0.4597, 0.7626, 0.917], ["O", 0.04, 0.0631, 0.7925], ["O", 0.4626, 0.5473, 0.8891], ["O", 0.5484, 0.2801, 0.7755], ["Si", 0.0986, 0.9278, 0.7311], ["O", 0.7968, 0.8599, 0.8171], ["O", 0.9147, 0.1128, 0.8326], ["Si", 0.2627, 0.5048, 0.9459], ["O", 0.1718, 0.8266, 0.9597], ["O", 0.2238, 0.9541, 0.7097], ["Si", 0.8167, 0.3267, 0.95], ["O", 0.1771, 0.4674, 0.9171], ["O", 0.6754, 0.4028, 0.6931], ["O", 0.1843, 0.3683, 0.9648], ["Si", 0.3427, 0.5248, 0.6307], ["Be", 0.7259, 0.209, 0.6364], ["O", 0.5644, 0.632, 0.7958], ["O", 0.8224, 0.704, 0.8752], ["Si", 0.4357, 0.8088, 0.8469], ["Be", 0.0773, 0.6916, 0.634], ["O", 0.2613, 0.297, 0.9076], ["Si", 0.7322, 0.7068, 0.8034], ["O", 0.0083, 0.9902, 0.7144], ["O", 0.4557, 0.9208, 0.9573], ["O", 0.7006, 0.4375, 0.863], ["O", 0.5714, 0.3883, 0.6466], ["O", 0.6625, 0.3155, 0.9621], ["Be", 0.295, 0.7968, 0.9533], ["O", 0.6365, 0.1937, 0.6603], ["O", 0.7577, 0.6107, 0.824], ["O", 0.5553, 0.8084, 0.7622], ["O", 0.9708, 0.7657, 0.7318], ["O", 0.127, 0.6319, 0.7488], ["Si", 0.3337, 0.9766, 0.6288], ["Si", 0.6072, 0.7953, 0.7277], ["Be", 0.2473, 0.9487, 0.7841], ["O", 0.993, 0.0516, 0.6161], ["Si", 0.4538, 0.6912, 0.8861], ["O", 0.0018, 0.5716, 0.6111], ["O", 0.4708, 0.9793, 0.6167], ["O", 0.3246, 0.6487, 0.6173], ["O", 0.8433, 0.9321, 0.8981], ["O", 0.9861, 0.8207, 0.9183], ["O", 0.0818, 0.2302, 0.6927], ["O", 0.1484, 0.2192, 0.7459], ["O", 0.494, 0.5413, 0.6179], ["O", 0.3005, 0.2757, 0.7881], ["Si", 0.4686, 0.7011, 0.79], ["O", 0.9528, 0.463, 0.9624], ["O", 0.7029, 0.6883, 0.9233], ["Si", 0.1384, 0.222, 0.7797], ["O", 0.3058, 0.443, 0.7141], ["O", 0.9315, 0.505, 0.7098], ["O", 0.4258, 0.5437, 0.9438], ["O", 0.1852, 0.8306, 0.6183], ["O", 0.4847, 0.7977, 0.8158], ["Be", 0.6066, 0.5135, 0.6309], ["O", 0.441, 0.2911, 0.8745], ["Si", 0.2798, 0.0451, 0.682], ["O", 0.3103, 0.6126, 0.7803], ["Si", 0.0277, 0.0687, 0.685], ["O", 0.4189, 0.1961, 0.685], ["O", 0.326, 0.6633, 0.8651], ["O", 0.0864, 0.3047, 0.8706], ["Si", 0.8393, 0.7863, 0.903], ["O", 0.5912, 0.0731, 0.7681], ["O", 0.2026, 0.6003, 0.6982], ["Be", 0.965, 0.3627, 0.7966], ["O", 0.7467, 0.5269, 0.7408], ["O", 0.277, 0.6475, 0.9618], ["O", 0.3197, 0.9539, 0.6615], ["O", 0.7079, 0.7321, 0.7271], ["O", 0.9801, 0.1866, 0.918], ["O", 0.3524, 0.0764, 0.8056], ["Si", 0.8904, 0.0185, 0.8059], ["O", 0.554, 0.1705, 0.8445], ["Si", 0.83, 0.0701, 0.9033], ["Si", 0.1478, 0.3149, 0.7213], ["O", 0.0509, 0.9788, 0.9641], ["O", 0.7595, 0.5826, 0.6156], ["O", 0.8135, 0.1894, 0.9627], ["O", 0.4761, 0.7147, 0.7078], ["Si", 0.6692, 0.9904, 0.7608], ["O", 0.3635, 0.55, 0.6637], ["O", 0.151, 0.0585, 0.6687], ["O", 0.9395, 0.3591, 0.8355], ["O", 0.2192, 0.3746, 0.62], ["O", 0.887, 0.0127, 0.6653], ["Si", 0.6743, 0.2482, 0.7684], ["O", 0.7214, 0.8656, 0.6202], ["O", 0.496, 0.3498, 0.8233], ["O", 0.6155, 0.5321, 0.9701], ["O", 0.8984, 0.6977, 0.9652], ["O", 0.6904, 0.9658, 0.728], ["O", 0.0552, 0.383, 0.7305], ["Si", 0.4193, 0.3851, 0.8959], ["O", 0.6866, 0.0141, 0.9217], ["O", 0.8078, 0.1353, 0.6229], ["O", 0.8166, 0.7339, 0.775], ["O", 0.2419, 0.8108, 0.7897], ["O", 0.8181, 0.1512, 0.8768], ["O", 0.3776, 0.9114, 0.8469], ["Be", 0.0015, 0.5184, 0.8311], ["Si", 0.5677, 0.8843, 0.9387], ["Si", 0.0233, 0.8322, 0.9506], ["O", 0.5414, 0.4119, 0.9217], ["Si", 0.1819, 0.6535, 0.7807], ["Be", 0.646, 0.3513, 0.9296], ["O", 0.3254, 0.1109, 0.6181]]}, "definitions": "The barrier for holes is the channel's valence edge less the insulator's, and that for electrons is the insulator's conduction edge less the channel's. By our own rule, the glass's valence edge passes over one filled level for every 20 anions, which in oxides usually puts it 0.2 to 0.7 eV under the highest, and with nitrogen can put it further. Its conduction edge passes over up to as many empty levels that are spread over fewer than ten atoms.", "run_times": ["r²SCAN and HSE06 on the channel's crystal (4 atoms): 11 s on 16 vCPUs (Intel Xeon).", "melt, quench and vibrations of the glass with PET-MAD, 6 runs (126 atoms): 2,245 to 2,468 s each on 4 vCPUs (AMD EPYC).", "r²SCAN relaxation of the glass in the DFT code, 6 runs (126 atoms): 110 to 371 s each on 16 vCPUs (AMD EPYC).", "levels of the glass in the DFT code, once with HSE06 and twice with dielectric-dependent PBE0, 6 runs (126 atoms): 200 to 376 s each on 16 vCPUs (AMD EPYC, Intel Xeon).", "melt and quench of the insulator on the channel with PET-MAD, 10 runs (303 atoms): 784 to 2,208 s each on 16 vCPUs (AMD EPYC, Intel Xeon).", "r²SCAN relaxation of the stack in the DFT code, 10 runs (393 atoms): 309 to 665 s each on 16 vCPUs (AMD EPYC, Intel Xeon)."]}